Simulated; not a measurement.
{"formula": "Ti5CoSb3", "space_group": "P6_3/mcm", "property": "magnetocrystalline anisotropy and orbital moments", "method": {"name": "r²SCAN with spin–orbit coupling, in the projected form, by second variation, summed by tetrahedra, without the spins' canting", "program": "dft", "known_error": "On 20 ferromagnetic metals in our tests, given their measured structures and orders, it had the measured easy direction for 16 and the anisotropy constant within a factor of two for 10, but another order can reverse its sign. r²SCAN has no unique form for spins that can tilt. On 60 random magnets with small cells, in the DFT code but with smearing, older PAW data and coarser k-meshes, the spin–orbit part in its multicollinear form, which we trust less, differed from the projected form's by a median of 21%, and had the other sign for 6."}, "notes": ["The anisotropy is for 0 K, and includes the dipolar energy. We haven't tested the orbital moments against measurements.", "An element's sites are numbered as they come in the structure.", "The remaining notes are on the crystal's structure and ground state.", "r²SCAN puts the magnetic metals Cr, Fe and Co too low in energy beside many of their compounds, so one that has been made can seem unstable, most of all where that element is among its competing phases.", "r²SCAN can give a metal moments that are too large, or that the real one lacks, and can choose the wrong order."], "structure": {"cell": {"a": 8.162, "c": 5.429}, "sites": [["Ti", "4d", "1/3", "2/3", 0], ["Ti", "6g", 0.2566, 0, 0.25], ["Co", "2b", 0, 0, 0], ["Sb", "6g", 0.6122, 0, 0.25]], "relaxed_in": "r²SCAN", "starting_structure": "a calculated one from the Materials Project"}, "values": {"anisotropy_constant_MJ_per_m3": 0.0032, "anisotropy_energy_meV_per_magnetic_atom": 0.0031, "easy_axis": "c", "direction_is_clear_of_the_k_point_error": false, "orbital_moments_μB": {"spins along c": {"Ti1": -0.005, "Co": 0.065}, "spins along a": {"Ti1": -0.008, "Co": 0.054}}}, "ground_state": {"method": "r²SCAN", "program": "dft", "energy_above_hull_meV_per_atom": 57, "magnetic_order": "antiferromagnetic"}, "notes_on_the_results": {"notes": ["In the calculated order, spins are opposed in all of the Co–Co pairs at 2.71 Å. The real crystal's pattern can be another.", "Spin–orbit coupling is added to the collinear state by second variation. In r²SCAN the spin moments within atomic spheres are Ti1 ±0.38, Co ±1.48 μB. The magnetic atoms are taken to be those of Co.", "The easy axis comes out as c. Spins at right angles to it, along a, cost 0.0031 meV per magnetic atom more, so K = 0.0032 MJ/m³, to within about 0.0084 from the k-points and how they are summed. K is too near its error, so which direction is easier isn't settled.", "In meV per magnetic atom, the energy along a less that along c is made of +0.0342 from spin–orbit coupling in second variation with smearing, −0.0165 from removing the smearing and −0.0146 from the dipolar fields between the atoms (without a sample's shape). Half the change in each element's spin–orbit energy is Ti −0.0196, Co +0.0444, Sb +0.0156. That splits what two elements cause together equally between them, and would add up to the first part if second order were exact.", "Orbital moments are means over a site's atoms, projected on orthogonalised (Löwdin) atomic orbitals, in second variation, and positive where parallel to the atom's spin.", "The dipolar part is summed over the spin density of the run without spin–orbit coupling. It leaves out each atom's field on itself, taking an atom to be all the points that lie nearest to it. With touching spheres as the atoms, it would be −0.0136 meV per magnetic atom, in place of −0.0146.", "In its projected form, r²SCAN sees the spin density only along the direction that is being tested, so a tilt of the spins away from that direction has no exchange field. Symmetry lets the spins cant when they lie along some of these directions. The projected form leaves out the energy of that canting, which can exceed the whole anisotropy, and reverse its sign.", "The finest k-mesh has 1,400 points. The directions' energies are summed on it by tetrahedra, which have no smearing but converge more slowly with the k-mesh. The density, the spin and orbital moments and the elements' shares have a Gaussian smearing of 0.1 eV. The PAW data and the cutoff, of 561 eV, are the defaults of the DFT code."]}, "run_times": {"this_property": ["r²SCAN single point (18 atoms, 175 k-points, spin-polarised): 40 s on 8 vCPUs (Intel Xeon).", "NumPy and SciPy, dipolar sum over the spin density: 12 s on 8 vCPUs (Intel Xeon).", "r²SCAN single point with force-theorem magnetic anisotropy, continued from the converged state (18 atoms, 175 k-points, 1,400-point k-mesh for the non-self-consistent bands, spin-polarised): 5.0 min on 8 vCPUs (Intel Xeon).", "Together these used 47 vCPU-minutes."]}}